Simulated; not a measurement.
{"formula": "Zr2CoPt", "space_group": "Amm2", "property": "altermagnetism and spin splitting", "method": {"name": "r²SCAN", "program": "dft", "known_error": "Its classing of a given order agreed with a second analysis for all 137 antiferromagnets in our tests, so it is as sure as the calculated order and structure."}, "notes": ["The values leave out spin–orbit coupling.", "The remaining notes are on the crystal's structure and ground state.", "r²SCAN puts the magnetic metals Cr, Fe and Co too low in energy beside many of their compounds, so one that has been made can seem unstable, most of all where that element is among its competing phases.", "r²SCAN can give a metal moments that are too large, or that the real one lacks, and can choose the wrong order."], "structure": {"cell": {"a": 4.236, "b": 3.349, "c": 10.084}, "sites": [["Zr", "2a", 0, 0, 0], ["Zr", "2b", 0.5, 0, 0.2855], ["Co", "2a", 0, 0, 0.7383], ["Pt", "2b", 0.5, 0, 0.5615]], "relaxed_in": "r²SCAN", "starting_structure": "a calculated one from the Alexandria database"}, "values": {"is_altermagnet": false, "largest_spin_moment_within_a_sphere_μB": 1.07}, "ground_state": {"method": "r²SCAN", "program": "dft", "energy_above_hull_meV_per_atom": 72, "magnetic_order": "antiferromagnetic"}, "notes_on_the_results": {"notes": ["In the calculated order, spins are parallel out to 3.35 Å, and opposed in half of the Co–Co pairs at 4.24 Å and in all at 5.31 Å. The real crystal's pattern can be another.", "It isn't an altermagnet, since a translation takes one spin's atoms to the other's, which makes the two spins' bands the same at every k-point. None of the orders that were searched is one."]}}